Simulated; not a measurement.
{"formula": "Ce2PtIn8", "space_group": "P4/mmm", "property": "a calculation that gave no result", "of": {"calculation": "magnetocrystalline anisotropy", "settings": {"functional": "r2SCAN", "self-consistent": false}}, "method": {"name": "magnetocrystalline anisotropy, for the crystal as relaxed in r²SCAN", "program": "dft"}, "notes": ["The remaining notes are on the crystal's structure and ground state.", "r²SCAN leaves the 4f electron of trivalent Ce at the Fermi level, which can make an insulator a metal. A partly filled 4f shell has several states in r²SCAN, and a calculation can end in one that is up to 0.1 eV per atom above the lowest.", "r²SCAN can give a metal moments that are too large, or that the real one lacks, and can choose the wrong order."], "structure": {"cell": {"a": 4.727, "c": 12.181}, "sites": [["Ce", "2g", 0, 0, 0.3082], ["Pt", "1a", 0, 0, 0], ["In", "2e", 0, 0.5, 0.5], ["In", "2h", 0.5, 0.5, 0.3056], ["In", "4i", 0, 0.5, 0.1234]], "relaxed_in": "r²SCAN", "starting_structure": "a calculated one from the Materials Project"}, "ground_state": {"method": "r²SCAN", "program": "dft", "energy_above_hull_meV_per_atom": 0, "magnetic_order": "antiferromagnetic"}, "notes_on_the_results": {"notes": ["The anisotropy is not settled, since the spins' response to spin–orbit coupling could not be solved."]}, "run_times": {"this_calculation": ["r²SCAN single point with force-theorem magnetic anisotropy, stopped by an error (22 atoms, 64 k-points, spin-polarised): 98 s on 16 vCPUs (AMD EPYC)."]}}